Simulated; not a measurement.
{"formula": "Ba2B6O9(OH)4", "space_group": "P2_1", "property": "the band gap as a Kohn–Sham gap plus an explicit derivative discontinuity", "method": {"name": "the GLLB-SC potential, starting from the crystal as relaxed in r²SCAN", "program": "GPAW 26.7.0", "run_in": "GLLB-SC", "in_general": "Kuisma and colleagues' potential (2010) models exact exchange, and jumps when an electron is added. It runs self-consistently on the ground state's structure, in any antiferromagnetic order, without spin–orbit coupling. Against measured gaps (Tran and Blaha's list, 2017), at measured cells, ours err by 0.35 eV without bias for 29 common s–p semiconductors. They average 0.8 eV too high for 19 wide-gap insulators, and 0.9 too low for four copper(I) compounds. GPAW gives the levels and the discontinuity, and our own scripts find the band edges. Any check in JDFTx uses pseudopotentials from an atomic solver of our own, since it can't read GPAW's files."}, "values": {"band_gap_in_GLLB-SC_in_eV": 9.65, "excess_of_the_least_direct_gap_over_the_band_gap_in_GLLB-SC_in_eV": 0}, "structure": {"cell": {"a": 6.837, "b": 8.721, "c": 8.474, "beta": 100.68}, "sites": [["Ba", "2a", 0.1952, 0, 0.2822], ["Ba", "2a", 0.2458, 0.1397, 0.7638], ["H", "2a", 0.184, 0.8017, 0.6051], ["H", "2a", 0.3228, 0.5477, 0.7381], ["H", "2a", 0.3789, 0.8387, 0.0062], ["H", "2a", 0.4416, 0.2692, 0.2095], ["B", "2a", 0.0721, 0.3544, 0.0574], ["B", "2a", 0.0955, 0.3638, 0.3667], ["B", "2a", 0.1403, 0.6344, 0.0527], ["B", "2a", 0.355, 0.5699, 0.4089], ["B", "2a", 0.367, 0.463, 0.9636], ["B", "2a", 0.4577, 0.2935, 0.4526], ["O", "2a", 0.0083, 0.5158, 0.0344], ["O", "2a", 0.0375, 0.2944, 0.2075], ["O", "2a", 0.063, 0.7747, 0.0794], ["O", "2a", 0.0823, 0.8736, 0.5573], ["O", "2a", 0.162, 0.5273, 0.3614], ["O", "2a", 0.2507, 0.2705, 0.4657], ["O", "2a", 0.2669, 0.465, 0.7924], ["O", "2a", 0.2802, 0.337, 0.039], ["O", "2a", 0.3351, 0.6137, 0.0411], ["O", "2a", 0.4087, 0.7232, 0.4078], ["O", "2a", 0.4171, 0.9459, 0.0173], ["O", "2a", 0.4879, 0.721, 0.6908], ["O", "2a", 0.4973, 0.962, 0.5481]], "relaxed_in": "r²SCAN", "starting_structure": "a measured one from the Crystallography Open Database"}, "notes_on_the_results": {"notes": ["Band gap in GLLB-SC, by GPAW, on the structure that r²SCAN gave: 9.65 eV, direct, at Γ.", "The Kohn–Sham levels lie 7.05 eV apart, and the derivative discontinuity raises the empty ones by 2.59 eV.", "Band gap in r²SCAN itself, by our DFT code in the ground state: 6.06 eV, direct, at Γ."]}, "run_times": {"this_calculation": ["GPAW, GLLB-SC ground state and band-edge search (50 atoms, 24 k-points): 63 min on 16 vCPUs (AMD EPYC)."]}}